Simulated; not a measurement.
{"title": "On LaCl₃(10-10), one La atom takes 1 CH₃COO in exchange for the surface's halide", "sort": "ligand exchange", "process": "A model of a step in thermal atomic layer etching. Materials and reagents are varied systematically, so this pair needn't be a known or workable etch.", "surface": "LaCl₃(10-10). The reacting atom is one of the top La atoms, chosen for its low coordination. It starts with 8 Cl as neighbours, of which no Cl is terminal.", "notation": "Each energy is that of its equation's right side less the left, so it's negative where energy is released. What isn't in square brackets is a gas.", "series": [{"series": "On chlorides, heavier halides and chlorinated surfaces, a metal atom takes 1 CH₃COO in exchange for the surface's halide", "what_changes": "the surface", "here": "LaCl₃(10-10)"}, {"series": "On LaCl₃(10-10), one La atom takes 1 of an anionic ligand in exchange for the surface's halide", "what_changes": "the ligand", "here": "CH₃COO"}, {"series": "On LaCl₃(10-10), one La atom takes one CH₃COO after another", "what_changes": "their number", "here": 1}], "method": {"slab": "The slab was cut from the crystal, at r²SCAN+rVV10's lattice, as a stoichiometric and nonpolar one whose ending the learned potential PET-MAD chose. Both its sides were relaxed in r²SCAN+rVV10 before its lowest atoms were held. For this record DFT relaxed all but the 24 held atoms of the slab's 96 (La₂₄Cl₇₂), in a periodic cell of 14.92 by 15.09 Å at 60° (1.96 nm²) that is 32.5 Å high.", "dft": "Plane-wave PAW DFT in our DFT code, with a cutoff of 570 eV (around which the plane waves fade out), the Γ point alone, Gaussian smearing of 0.02 eV and a dipole correction. Each gas is one molecule in a box, at the same cutoff. Structures were converged on r²SCAN+rVV10's own forces, to 0.03 eV/Å unless a doubt says otherwise, by our optimiser, in which a learned potential only chooses the next point. Each energy is then a single point with a search for lower electronic states, magnetic ones included. The values in HSE06-D3(BJ), rev-vdW-DF2, RPBE and ωB97M-V are such single points on r²SCAN+rVV10's structures, and not those methods' own minima or saddles. RPBE has no dispersion term, so can put a state that dispersion binds, as it does a large adsorbed molecule, far too high.", "search": "Each changed surface was searched with the potential PET-MAD-S 1.6, learned from r²SCAN without spin, with D3(BJ) added, in 144 to 480 relaxations from random starts, short hot dynamics, ligands placed anew and hops of anions. Only forms in which every ligand is whole and bonded to the reacting atom, and no other metal atom has moved by over 1.6 Å, were counted. Those counts include a deeper search, from new starts and with more moves of anions, for the surface without its La atom and 3 Cl. The vacancy was also searched without the limit on moves, which gained 0.1 eV at most. Molecules' shapes and spins were searched with the learned potential OrbMol-v2. DFT relaxed the lowest one or few of each, and its own lowest is given. A lower form may exist.", "crystal": "The bulk crystal is LaCl₃ in the space group P6_3/m, relaxed in r²SCAN+rVV10, with a 4×4×5 mesh of k-points."}, "known_errors": ["This sort missed our check against the temperatures at which chlorosilanes and TiCl₄ begin to etch fluoride powders, which tests only an order. Over 17 cases, the energy of an atom's whole removal from one flat face in r²SCAN+rVV10 put 28 of 38 like pairs (74%) in the measured order, where the mark was 75% and chance gives 50%. Those cases rest on seven slabs, and no other ligand or sort of surface was tested.", "A search with twice the effort and another seed led DFT to a form of one of the changed surfaces over 0.1 eV lower in 11 of 46 repeated cases (by up to 1.33 eV). Those repeats were made without any deeper search. On halides, slabs with 1.5 to 2.1 times the atoms changed 12 cases' energies by 0.076 eV on average (2.1% of their mean size), and by at most 0.22. VASP, on the same structures and where it found the same total moments, changed 26 cases' energies by 0.035 eV on average (1.3% of their mean size), and by at most 0.18. A finer k-mesh changed 24 cases' energies by 0.007 eV on average (0.2% of their mean size), and by at most 0.08.", "With two or more ligands on the atom, one search alone can miss a far lower form. ", "Molecules and crystals passed our check of the changes between like cases, against measured or tabulated enthalpies, which include the vibrations that these energies lack. r²SCAN+rVV10's mean errors, with their shares of the enthalpies' mean size, were 0.17 eV (5%) for 19 sublimations of halides, 0.10 eV (9%) for 13 gaseous dimers and adducts, 0.31 eV (33%) for 9 gas reactions that each exchange two to four F for Cl (half of it from InF₃ alone) and 0.33 eV (35%) for 4 reactions that form gaseous acetylacetonates. In the first two groups its values mostly lie above the enthalpies. On r²SCAN+rVV10's structures the four shares were 4, 8, 50 and 52% in HSE06-D3(BJ); 11, 10, 39 and 46% in rev-vdW-DF2; 43, 42, 41 and 53% in RPBE; 4, 5, 35 and 24% in ωB97M-V.", "Energies are electronic ones, extrapolated to no smearing, with no zero-point, thermal or entropy terms and no spin–orbit coupling. They hold for this slab and coverage, and the slab's size wasn't varied for this case.", "These are differences between minima. No barrier was calculated, nor any decomposition of the ligands, and each gas is the one written molecule, though some would condense or form larger ones."], "values": [{"quantity": "energy to take up the last ligand from its acid", "definition": "[the starting surface] + CH₃COOH → [the surface with 1 CH₃COO on its La atom and 1 Cl fewer] + HCl", "eV": {"r²SCAN+rVV10": -0.4, "HSE06-D3(BJ)": -0.36, "rev-vdW-DF2": -0.38, "RPBE": -0.19, "ωB97M-V": -0.41}, "agreement": "The 4 methods with dispersion agree on the sign, and span 0.05 eV, or 12% of r²SCAN+rVV10's value. RPBE, without dispersion, has the same sign as r²SCAN+rVV10."}, {"quantity": "energy for the atom to leave with its ligands", "definition": "[the surface with 1 CH₃COO on its La atom and 1 Cl fewer] → [the surface without its La atom and 3 Cl] + LaCl₂(CH₃COO)", "eV": {"r²SCAN+rVV10": 5.03, "HSE06-D3(BJ)": 5.19, "rev-vdW-DF2": 4.58, "RPBE": 2.21, "ωB97M-V": 5.5}, "agreement": "The 4 methods with dispersion agree on the sign, and span 0.92 eV, or 18% of r²SCAN+rVV10's value. RPBE, without dispersion, has the same sign as r²SCAN+rVV10."}, {"quantity": "energy for the atom to leave as its plain halide", "definition": "[the starting surface] → [the surface without its La atom and 3 Cl] + LaCl₃", "eV": {"r²SCAN+rVV10": 4.93, "HSE06-D3(BJ)": 5.1, "rev-vdW-DF2": 4.51, "RPBE": 2.21, "ωB97M-V": 5.44}, "agreement": "The 4 methods with dispersion agree on the sign, and span 0.93 eV, or 19% of r²SCAN+rVV10's value. RPBE, without dispersion, has the same sign as r²SCAN+rVV10."}, {"quantity": "energy of the whole removal from this site", "definition": "[the starting surface] + CH₃COOH → [the surface without its La atom and 3 Cl] + LaCl₂(CH₃COO) + HCl", "eV": {"r²SCAN+rVV10": 4.63, "HSE06-D3(BJ)": 4.83, "rev-vdW-DF2": 4.2, "RPBE": 2.03, "ωB97M-V": 5.09}, "agreement": "The 4 methods with dispersion agree on the sign, and span 0.89 eV, or 19% of r²SCAN+rVV10's value. RPBE, without dispersion, has the same sign as r²SCAN+rVV10."}, {"quantity": "energy of the whole removal from the bulk crystal", "definition": "[one La atom's share of the bulk crystal] + CH₃COOH → LaCl₂(CH₃COO) + HCl", "eV": {"r²SCAN+rVV10": 3.2, "HSE06-D3(BJ)": 3.38, "rev-vdW-DF2": 2.88, "RPBE": 1.31, "ωB97M-V": 3.45}, "agreement": "The 4 methods with dispersion agree on the sign, and span 0.57 eV, or 18% of r²SCAN+rVV10's value. RPBE, without dispersion, has the same sign as r²SCAN+rVV10."}], "states": {"about": "All of these are r²SCAN+rVV10's, unless a key names another method. An atom's number is its place in the cell, and a bonded neighbour is any atom within about 1.3 times the sum of the covalent radii. A slab's gap and edges are those of the whole thin slab at its k-points, surface states and underside included, so they aren't the material's own. Where a molecule has no bound empty level, its LUMO is a state of its box. The dipole is the whole cell's, and is positive where its positive end is on top. Numbers differ from state to state. Positions are those of the reacting atom, its ligands and their bonded neighbours, or of the atoms around a vacancy, with the vacuum along +z.", "each": [{"state": "the starting surface", "formula": "La₂₄Cl₇₂", "bonded_neighbours_Å": {"La22": "8 Cl at 2.87 to 3.00"}, "bonds_that_tie_it_to_the_surface_Å": {"La22": [2.87, 2.87, 2.89, 2.93, 2.95, 2.95, 3.0, 3.0]}, "bader_charges_e": {"La22": 2.14}, "gap_eV": {"r²SCAN+rVV10": 4.34, "HSE06-D3(BJ)": 5.71}, "band_edges_from_the_vacuum_eV": {"r²SCAN+rVV10": {"highest_filled": -8.01, "lowest_empty": -3.68}, "HSE06-D3(BJ)": {"highest_filled": -8.57, "lowest_empty": -2.87}}, "dipole_e_Å": -0.01, "positions_Å": "La22 11.19 1.09 16.20; Cl56 10.42 -1.09 14.37; Cl57 13.23 -1.09 16.48; Cl65 12.98 1.09 13.88; Cl75 10.42 3.28 14.37; Cl76 13.23 3.28 16.48; Cl77 8.31 1.09 15.90; Cl85 10.32 -1.09 17.85; Cl89 10.31 3.28 17.85"}, {"state": "the surface with 1 CH₃COO on its La atom and 1 Cl fewer", "formula": "La₂₄C₂H₃O₂Cl₇₁", "other_starts_relaxed_by_dft_lie_higher_by_eV": [0.0, 0.25, 0.25], "bonded_neighbours_Å": {"La22": "O99 2.32, Cl85 2.91, Cl77 2.92, Cl56 2.94, Cl57 2.94, Cl65 2.95, Cl75 2.97, Cl76 3.04"}, "bonds_that_tie_it_to_the_surface_Å": {"La22": [2.91, 2.92, 2.94, 2.94, 2.95, 2.97, 3.04]}, "ligands'_bonds_to_metal_atoms_Å": ["CH₃COO: O96–La20 2.32, O99–La22 2.32"], "rise_from_its_starting_place_Å": 0.03, "bader_charges_e": {"La22": 2.18, "O96": -1.29, "O99": -1.29, "sum over the ligands": -0.7}, "gap_eV": {"r²SCAN+rVV10": 4.35, "HSE06-D3(BJ)": 5.71}, "band_edges_from_the_vacuum_eV": {"r²SCAN+rVV10": {"highest_filled": -7.61, "lowest_empty": -3.26}, "HSE06-D3(BJ)": {"highest_filled": -8.18, "lowest_empty": -2.47}}, "dipole_e_Å": 0.44, "positions_Å": "La20 11.20 5.61 16.23; La22 11.20 0.95 16.23; Cl56 10.41 -1.16 14.34; Cl57 13.23 -1.16 16.47; Cl65 12.96 1.08 13.87; Cl75 10.38 3.28 14.59; Cl76 13.12 3.28 16.52; Cl77 8.30 1.05 15.94; Cl85 10.30 -1.28 17.87; O96 10.60 4.38 18.11; C97 10.53 3.28 18.72; C98 10.39 3.28 20.20; O99 10.60 2.17 18.11; H100 11.40 3.34 20.63; H101 9.93 2.36 20.55; H102 9.84 4.16 20.54"}, {"state": "CH₃COOH", "formula": "C₂H₄O₂", "bonded_neighbours_Å": {"H1": "O2 0.97"}, "bader_charges_e": {"H1": 0.59, "O5": -1.23}}, {"state": "HCl", "formula": "HCl", "bonded_neighbours_Å": {"H1": "Cl2 1.28"}, "bader_charges_e": {"H1": 0.29, "Cl2": -0.29}}, {"state": "the surface without its La atom and 3 Cl", "formula": "La₂₃Cl₆₉", "other_starts_relaxed_by_dft_lie_higher_by_eV": [0.01, 0.19, 0.56], "bonded_neighbours_Å": {"Cl55": "La13 2.77, La14 2.88", "Cl73": "La21 2.77, La20 2.88", "Cl63": "La17 2.80, La16 2.80", "Cl85": "La20 2.76, La16 2.98", "Cl81": "La14 2.76, La17 2.98", "La14": "Cl81 2.76, Cl54 2.85, Cl55 2.88, Cl59 2.89, Cl82 2.90, Cl56 2.90, Cl76 2.94", "La20": "Cl85 2.76, Cl61 2.85, Cl73 2.88, Cl84 2.89, Cl68 2.89, Cl70 2.90, Cl69 2.93", "La16": "9 Cl at 2.80 to 3.09"}, "gap_eV": {"r²SCAN+rVV10": 4.16, "HSE06-D3(BJ)": 5.48}, "dipole_e_Å": 0.16, "positions_Å": "La14 18.58 9.74 15.98; La16 22.20 16.32 14.21; La20 18.58 18.67 15.98; Cl55 17.50 12.23 15.02; Cl63 20.38 14.20 14.05; Cl73 17.50 16.18 15.02; Cl81 20.50 11.62 16.61; Cl85 20.50 16.79 16.61"}, {"state": "LaCl₂(CH₃COO)", "formula": "LaC₂H₃O₂Cl₂", "bonded_neighbours_Å": {"La1": "O7 2.39, O4 2.39, Cl2 2.60, Cl3 2.60, C5 2.76"}, "bader_charges_e": {"La1": 2.14, "Cl2": -0.71, "Cl3": -0.71, "O4": -1.25, "O7": -1.25}, "homo_lumo_gap_eV": {"r²SCAN+rVV10": 5.08, "HSE06-D3(BJ)": 6.01}, "positions_Å": "La1 8.84 7.29 8.53; Cl2 10.26 6.47 6.51; Cl3 6.32 6.68 8.71; O4 10.01 7.53 10.60; C5 10.02 8.80 10.50; C6 10.69 9.62 11.55; O7 9.49 9.37 9.49; H8 10.19 10.59 11.65; H9 11.72 9.81 11.23; H10 10.72 9.09 12.50"}, {"state": "LaCl₃", "formula": "LaCl₃", "bonded_neighbours_Å": {"La1": "Cl3 2.58, Cl4 2.58, Cl2 2.58"}, "bader_charges_e": {"La1": 2.07, "Cl4": -0.69}}]}, "run_times": ["r²SCAN+rVV10 relaxation in our DFT code, with the learned potential PET-MAD choosing the steps, 13 runs (92 to 102 atoms): 38 to 158 s each on 16 vCPUs (AMD EPYC).", "r²SCAN+rVV10 single point in our DFT code, with a search for lower electronic states, 13 runs (92 to 102 atoms): 76 to 128 s each on 16 vCPUs (AMD EPYC).", "search for low forms with the learned potential PET-MAD and D3(BJ), 5 runs (92 to 102 atoms): 737 to 2,035 s each on 16 vCPUs (AMD EPYC, Intel Xeon).", "search for low forms with the learned potential PET-MAD and D3(BJ) (96 atoms): 1,406 s on 32 vCPUs (AMD EPYC).", "rev-vdW-DF2 single point in our DFT code, with a search for lower electronic states, 4 runs (92 to 102 atoms): 58 to 82 s each on 16 vCPUs (AMD EPYC).", "RPBE single point in our DFT code, with a search for lower electronic states, 4 runs (92 to 102 atoms): 40 to 62 s each on 16 vCPUs (AMD EPYC).", "HSE06-D3(BJ) single point in our DFT code, with a search for lower electronic states, 3 runs (92 to 96 atoms): 18 to 22 s each on one H200.", "ωB97M-V single point in our DFT code, with a search for lower electronic states, 2 runs (96 to 102 atoms): 46 to 74 s each on one H100.", "HSE06-D3(BJ) single point in our DFT code, with a search for lower electronic states (102 atoms): 25 s on one H100.", "search for a molecule's low forms with the learned potential OrbMol-v2, 4 runs (2 to 10 atoms): 9 to 22 s each on 8 vCPUs (AMD EPYC, Intel Xeon).", "r²SCAN+rVV10 relaxation of a molecule in our DFT code, with the learned potential OrbMol-v2 choosing the steps, 4 runs (2 to 10 atoms): 13 to 31 s each on 16 vCPUs (AMD EPYC).", "r²SCAN+rVV10 single point of a molecule in our DFT code, with a search for lower electronic states, 3 runs (2 to 8 atoms): 37 to 40 s each on 8 vCPUs (AMD EPYC).", "rev-vdW-DF2 single point of a molecule in our DFT code, with a search for lower electronic states, 4 runs (2 to 10 atoms): 21 to 40 s each on 8 vCPUs (AMD EPYC).", "RPBE single point of a molecule in our DFT code, with a search for lower electronic states, 4 runs (2 to 10 atoms): 9 to 27 s each on 8 vCPUs (AMD EPYC).", "HSE06-D3(BJ) single point of a molecule in our DFT code, with a search for lower electronic states, 3 runs (2 to 8 atoms): 17 to 31 s each on 8 vCPUs (AMD EPYC).", "ωB97M-V single point of a molecule in our DFT code, with a search for lower electronic states, 3 runs (2 to 8 atoms): 60 to 117 s each on 8 vCPUs (AMD EPYC).", "ωB97M-V single point in our DFT code, with a search for lower electronic states, 2 runs (92 atoms): 45 to 48 s each on one H200.", "a run of our DFT code that needed more memory (10 atoms): 38 s on 8 vCPUs (AMD EPYC).", "r²SCAN+rVV10 single point of a molecule in our DFT code, with a search for lower electronic states (10 atoms): 44 s on 16 vCPUs (AMD EPYC).", "HSE06-D3(BJ) single point of a molecule in our DFT code, with a search for lower electronic states (10 atoms): 12 s on one H200.", "ωB97M-V single point of a molecule in our DFT code, with a search for lower electronic states (10 atoms): 31 s on one H200.", "r²SCAN+rVV10 single point of the bulk crystal in our DFT code, with a search for lower electronic states (8 atoms): 7 s on 16 vCPUs (AMD EPYC).", "rev-vdW-DF2 single point of the bulk crystal in our DFT code, with a search for lower electronic states (8 atoms): 5 s on 16 vCPUs (AMD EPYC).", "RPBE single point of the bulk crystal in our DFT code, with a search for lower electronic states (8 atoms): 5 s on 16 vCPUs (AMD EPYC).", "HSE06-D3(BJ) single point of the bulk crystal in our DFT code, with a search for lower electronic states (8 atoms): 97 s on 16 vCPUs (AMD EPYC).", "ωB97M-V single point of the bulk crystal in our DFT code, with a search for lower electronic states (8 atoms): 18 s on one H200."]}